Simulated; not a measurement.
{"material": "ZnO with Na on 8.33% of the cation sites and Y on 8.33% of the cation sites, stress-free", "series": ["ZnO with 4 Na on cation sites and 4 X on cation sites, in a cell of 48 formula units, stress-free: the element X changes", "ZnO with n Na on cation sites and n Y on cation sites, in a cell of 48 formula units, stress-free: the number n changes"], "method": "Plane-wave PAW DFT in our DFT code, with static nuclei, in a neutral periodic cell of 48 formula units, Zn40Na4Y4O48. Structures were searched with the learned potential PET-MAD, which also proposed the steps, and relaxed on r²SCAN+rVV10's forces at the k-point (¼, ¼, ¼). Values in r²SCAN, PBEsol and LDA are each relaxed again in that functional, on its own lattice, and HSE06's are single points on the r²SCAN+rVV10 structures. Energies, gaps and charges are taken on four k-points that include Γ, after a search for lower electronic states, which also tries spin in the main method, and in the others if the gap is narrow. A gap is between the last filled and the first empty level there, a defect's included. The smooth cutoff is centred at 570 eV, or 510 eV in HSE06. The cell's size and c/a are free, and it keeps its hexagonal shape. The cations are in one fixed quasi-random arrangement. Coordinations are Hoppe's effective ones, with their weighted bond lengths. The dopants' and vacancies' sites aren't searched again in the reversed state, so it can differ in energy. Uniform reversal is a climbing elastic band on which the columns of atoms along c are held in step. The atoms are otherwise free. A barrier is its top over the starting state. That top wasn't tested for a second unstable direction, so a lower way may lie beside it. The polarisation is half the charge that a reversal moves along c, by Berry phases. Those phases, and the images' and the reversed state's energies, are at (¼, ¼, ¼). The steepest slope is the field along c at which the band's own path would run downhill throughout. Nothing is relaxed in a field, so it only estimates the intrinsic coercive field. Real films switch by nuclei and moving walls, at lower fields. The free path holds no atoms, and its barrier depends on the cell's size. It was searched with PET-MAD, on which its way between the saddles rests. The other methods have only the saddle that is highest in the main one.", "known_errors": ["The checks against measurements give mean differences, for r²SCAN+rVV10 unless another method is named. Our marks were set beforehand. A value's is in brackets, and changes between compositions or stresses have to be within 50% of their size, with 80% going the right way.", "The polarisation, against the remanent one of AlScN, AlBN, AlYN, AlGdN, GaScN and ZnMgO films: 7% off on 15 values (mark 10%); the changes are 37% off; 6 of 6 go the right way. This met our marks.", "The steepest slope of a uniform reversal's energy against its polarisation, in stress-free cells, against alloy films' coercive fields: 4.0 times as large on 9 values (mark 50%). This missed our marks. In clamped AlScN it's 6 times. Films switch by nuclei and moving walls.", "That slope's relative changes, against those of coercive fields: the changes are 39% off; 12 of 14 go the right way. This met our marks.", "Barriers have no measured values. Other dopants weren't checked, nor the effects of vacancies.", "VASP's r²SCAN+rVV10 differs by 1% on 6 barriers (of 228 meV per formula unit on average).", "In undoped crystals, on 24 barriers (of 409 meV per formula unit on average), the differences from the RPA are 3% for r²SCAN+rVV10, 4% for r²SCAN, 8% for PBEsol, 4% for LDA and 2% for HSE06.", "The free path is searched twice, the second time harder, and the lower sound one is kept. ", "Our DFT code warns that the Berry phases' mesh is coarse, but 2×2×4 k-points changed 7 polarisations by 0.2% at most.", "Another quasi-random arrangement of the dopants changed 12 uniform barriers by 4% on average, and 19 meV per formula unit at most."], "starting_state": {"r²SCAN+rVV10": {"a_A": 3.311, "c_A": 5.195, "c_over_a": 1.569, "mean_u": 0.3898, "least_and_most_buckling_of_a_column_A": [0.29, 0.67], "volume_per_cation_site_A3": 24.66, "by_element": {"Zn": {"coordination": 3.9, "bond_A": 1.97, "bader_charge_e": 1.28}, "Na": {"coordination": 4.0, "bond_A": 2.221, "bader_charge_e": 0.86}, "Y": {"coordination": 4.2, "bond_A": 2.153, "bader_charge_e": 2.15}, "O": {"coordination": 3.8, "bond_A": 1.992, "bader_charge_e": -1.32}}}, "gap_eV": {"r²SCAN+rVV10": 1.34, "HSE06": 2.62}}, "uniform_reversal": {"by the layered hexagonal structure": {"motion": "Each buckled layer flattens, and buckles the other way.", "barrier_meV_per_formula_unit": {"r²SCAN+rVV10": 61.0, "r²SCAN": 71.2, "PBEsol": 73.8, "LDA": 71.6, "HSE06": 81.0}, "polarisation_uC_per_cm2": {"r²SCAN+rVV10": 72.7, "r²SCAN": 72.6, "PBEsol": 73.7, "LDA": 75.8}, "steepest_slope_as_a_field_there_and_back_MV_per_cm": {"r²SCAN+rVV10": [10.6, 10.3], "r²SCAN": [12.5, 11.7], "PBEsol": [12.4, 11.8], "LDA": [12.4, 11.7]}, "reversed_state's_energy_meV_per_formula_unit": {"r²SCAN+rVV10": 0.9, "r²SCAN": 1.8, "PBEsol": 3.1, "LDA": 1.7}, "r²SCAN+rVV10": {"anions'_mean_travel_against_the_cations_A": 1.112, "effective_charge_of_an_anion_over_that_travel_e": -2.01, "images": {"charge_switched_uC_per_cm2": [0.0, 4.9, 11.6, 20.2, 31.4, 47.2, 69.5, 90.1, 108.9, 122.5, 132.2, 139.6, 145.4], "energy_meV_per_formula_unit": [0.0, 3.2, 12.6, 26.6, 42.3, 55.7, 61.2, 58.1, 46.3, 30.2, 15.2, 4.6, 0.9], "largest_force_left_eV_per_A": 0.04}}, "top": {"r²SCAN+rVV10": {"a_A": 3.476, "c_A": 4.525, "c_over_a": 1.302, "mean_u": 0.4932, "least_and_most_buckling_of_a_column_A": [0.02, 0.05], "volume_per_cation_site_A3": 23.68, "by_element": {"Zn": {"coordination": 4.2, "bond_A": 2.021, "bader_charge_e": 1.3}, "Na": {"coordination": 4.8, "bond_A": 2.233, "bader_charge_e": 0.85}, "Y": {"coordination": 4.8, "bond_A": 2.173, "bader_charge_e": 2.15}, "O": {"coordination": 4.2, "bond_A": 2.045, "bader_charge_e": -1.33}}}, "gap_eV": {"r²SCAN+rVV10": 1.43, "HSE06": 2.63}}}}, "lowest_free_path_found": {"search": "PET-MAD relaxed 10 paths, towards 1 reversed state. The one that was kept, by its r²SCAN+rVV10 top, began as the route by the layered hexagonal structure, taken as a moving front. It has 10 high summits in PET-MAD, of which r²SCAN+rVV10 refined 1.", "barrier_meV_per_formula_unit": {"r²SCAN+rVV10": 42.7, "r²SCAN": 42.5, "PBEsol": 43.4, "LDA": 45.7, "HSE06": 43.3}, "r²SCAN+rVV10": {"barrier_eV_per_cell": 2.05, "barrier_over_the_lowest_uniform_one": 0.7, "columns_at_the_top": {"under a fifth of the way": 8, "on their way": 4, "over four fifths of the way": 12}}, "top": {"r²SCAN+rVV10": {"a_A": 3.373, "c_A": 5.003, "c_over_a": 1.483, "mean_u": 0.5135, "least_and_most_buckling_of_a_column_A": [-0.54, 0.56], "volume_per_cation_site_A3": 24.65, "by_element": {"Zn": {"coordination": 3.9, "bond_A": 1.971, "bader_charge_e": 1.28}, "Na": {"coordination": 4.3, "bond_A": 2.246, "bader_charge_e": 0.86}, "Y": {"coordination": 4.5, "bond_A": 2.181, "bader_charge_e": 2.17}, "O": {"coordination": 3.8, "bond_A": 1.996, "bader_charge_e": -1.32}}}, "gap_eV": {"r²SCAN+rVV10": 1.42, "HSE06": 2.67}}}, "changes": {"from": "ZnO, stress-free", "the barrier to uniform reversal by the layered hexagonal structure, in meV per formula unit": {"r²SCAN+rVV10": -46.6, "r²SCAN": -47.6, "PBEsol": -47.9, "LDA": -52.8, "HSE06": -50.2, "methods_agree_on_the_sign": "yes"}, "the barrier on the lowest free path found, in meV per formula unit": {"r²SCAN+rVV10": -24.2, "r²SCAN": -19.4, "PBEsol": -16.4, "LDA": -21.5, "HSE06": -12.4, "methods_agree_on_the_sign": "yes"}, "the polarisation that reverses by the layered hexagonal structure, in μC/cm²": {"r²SCAN+rVV10": -12.7, "r²SCAN": -12.3, "PBEsol": -11.9, "LDA": -12.5, "methods_agree_on_the_sign": "yes"}}, "r²SCAN+rVV10_structure_at_the_top_by_the_layered_hexagonal_structure": {"cell_A": [[10.429, 0.0, 0.0], [0.0, 12.043, 0.0], [0.0, 0.0, 9.05]], "fractional_positions": {"Zn": "0.0047 0.9993 0.9724; 0.1668 0.2431 0.9742; 0.0017 0.1612 0.2235; 0.1649 0.4087 0.2126; 0.9949 0.9977 0.4747; 0.1580 0.2444 0.4738; 0.9992 0.1635 0.7244; 0.1577 0.4053 0.7364; 0.0062 0.5034 0.9654; 0.1606 0.7596 0.9523; 0.0018 0.6718 0.2240; 0.1668 0.9265 0.2321; 0.9984 0.5023 0.4851; 0.1584 0.7558 0.4927; 0.9981 0.6661 0.7249; 0.1662 0.9259 0.7145; 0.3301 0.0039 0.9725; 0.4975 0.2486 0.9650; 0.3339 0.1701 0.2299; 0.5028 0.4055 0.2162; 0.5090 0.2446 0.4827; 0.3318 0.1655 0.7170; 0.3343 0.4931 0.9610; 0.4923 0.7555 0.9484; 0.4960 0.9295 0.2233; 0.4991 0.7562 0.4993; 0.4998 0.9268 0.7240; 0.8355 0.2434 0.9637; 0.6636 0.1591 0.2139; 0.6694 0.9971 0.4744; 0.8309 0.2402 0.4849; 0.6669 0.1596 0.7336; 0.8396 0.4128 0.7285; 0.6648 0.4999 0.9535; 0.8433 0.7532 0.9641; 0.8357 0.9243 0.2146; 0.6723 0.5008 0.4983; 0.8397 0.7563 0.4855; 0.6745 0.6739 0.7302; 0.8338 0.9210 0.7331", "Na": "0.3343 0.0080 0.4730; 0.5130 0.4077 0.7333; 0.3284 0.6691 0.7280; 0.6650 0.9987 0.9732", "Y": "0.3212 0.6714 0.2159; 0.3330 0.4835 0.4892; 0.8379 0.4098 0.2226; 0.6673 0.6770 0.2228", "O": "0.0003 0.0021 0.2201; 0.1613 0.2471 0.2171; 0.9966 0.1637 0.4734; 0.1466 0.4083 0.4647; 0.9977 0.0024 0.7205; 0.1626 0.2451 0.7245; 0.9995 0.1659 0.9683; 0.1648 0.4133 0.9770; 0.0121 0.5086 0.2187; 0.1514 0.7636 0.2163; 0.9984 0.6637 0.4725; 0.1535 0.9135 0.4697; 0.0016 0.4993 0.7251; 0.1487 0.7610 0.7221; 0.0021 0.6649 0.9693; 0.1667 0.9197 0.9706; 0.3301 0.0066 0.2137; 0.5026 0.2448 0.2200; 0.3320 0.1945 0.4676; 0.5208 0.4118 0.4632; 0.3306 0.0028 0.7276; 0.5013 0.2307 0.7214; 0.3325 0.1708 0.9739; 0.5019 0.4188 0.9813; 0.3324 0.4882 0.2219; 0.4929 0.7647 0.2169; 0.3305 0.6674 0.4659; 0.5110 0.9115 0.4707; 0.3187 0.4844 0.7223; 0.5152 0.7564 0.7225; 0.3284 0.6626 0.9718; 0.4833 0.9121 0.9683; 0.6678 0.9971 0.2279; 0.8347 0.2347 0.2221; 0.6698 0.1638 0.4682; 0.8356 0.4143 0.4727; 0.6710 0.9989 0.7124; 0.8339 0.2500 0.7203; 0.6677 0.1825 0.9730; 0.8385 0.4166 0.9721; 0.6604 0.4984 0.2167; 0.8465 0.7586 0.2222; 0.6695 0.6658 0.4706; 0.8345 0.9153 0.4691; 0.6889 0.5104 0.7274; 0.8377 0.7531 0.7200; 0.6693 0.6695 0.9712; 0.8488 0.9110 0.9712"}}, "run_times": ["one route's r²SCAN+rVV10 relaxations and elastic bands in our DFT code, with starts and steps from PET-MAD (96 atoms): 750 s on 4 vCPUs (AMD EPYC).", "a search for paths with PET-MAD, and its r²SCAN+rVV10 saddles in our DFT code (96 atoms): 2,430 s on 8 vCPUs (AMD EPYC).", "a search for paths with PET-MAD, and its r²SCAN+rVV10 saddles in our DFT code (96 atoms): 6,710 s on 16 vCPUs (AMD EPYC 9755).", "r²SCAN+rVV10 single points in our DFT code, with a search for lower electronic states and Bader charges (96 atoms): 660 s on 8 vCPUs (AMD EPYC).", "the phases, bands and saddle relaxed again in r²SCAN, in our DFT code, with steps from PET-MAD (96 atoms): 665 s on 8 vCPUs (AMD EPYC 9755).", "r²SCAN single points in our DFT code, with a search for lower electronic states (96 atoms): 562 s on 8 vCPUs (AMD EPYC 9755).", "the phases, bands and saddle relaxed again in PBEsol, in our DFT code, with steps from PET-MAD (96 atoms): 396 s on 8 vCPUs (AMD EPYC 9755).", "PBEsol single points in our DFT code, with a search for lower electronic states (96 atoms): 135 s on 8 vCPUs (AMD EPYC 9755).", "the phases, bands and saddle relaxed again in LDA, in our DFT code, with steps from PET-MAD (96 atoms): 470 s on 8 vCPUs (AMD EPYC 9755).", "LDA single points in our DFT code, with a search for lower electronic states (96 atoms): 143 s on 8 vCPUs (AMD EPYC 9755).", "HSE06 single points in our DFT code, with a search for lower electronic states (96 atoms): 44 s on one H100.", "r²SCAN+rVV10 single points in our DFT code, with a search for lower electronic states and Berry phases (96 atoms): 481 s on 8 vCPUs (AMD EPYC).", "r²SCAN single points in our DFT code, with a search for lower electronic states and Berry phases (96 atoms): 823 s on 8 vCPUs (AMD EPYC 9755).", "PBEsol single points in our DFT code, with a search for lower electronic states and Berry phases (96 atoms): 194 s on 8 vCPUs (AMD EPYC 9755).", "LDA single points in our DFT code, with a search for lower electronic states and Berry phases (96 atoms): 166 s on 8 vCPUs (AMD EPYC 9755)."]}